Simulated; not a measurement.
{"series": "Fluorite oxides with 4 Sc on cation sites and 4 Ta on cation sites, in a cell of 32 formula units, stress-free", "what_changes": "the host", "about": "These values are gathered from the members' own records, and the series may have further members that aren't given here. A pair of members is compared in the methods that have both. The methods disagree on it if two put it in opposite orders, each by more than any stated margin, and it's otherwise too close to tell if one is within that margin. Signs are counted likewise. A percentage is null where the mean size is within the margin. Agreement between methods doesn't show that they're right.", "quantities": [{"quantity": "the monoclinic (P2₁/c) phase's energy over the polar phase's, in meV per formula unit", "methods_and_checks": ["DFT, from structures that the learned potential PET-MAD proposed. Each semilocal functional has its own relaxations, and any other method is a single point on those of r²SCAN+rVV10. The nearest checks against measurements follow, for r²SCAN+rVV10. The tetragonal phase's energy over the monoclinic's at 0 K, against the heats of that change in hot HfO2 and ZrO2: 28% too high on 2 values (mark 30%); the change is 98% off. This missed our marks. Whether the dopants with which one lab found a high remanent polarisation (Y, La, Sr, Ba, Nd, Sm and Er) favour polar over monoclinic HfO2, at 6.25%, more than those with a low one (Al, Ga, In, Mg, Co and Ni): 42 of 42 pairs go the right way. This met our marks. The order within either group wasn't tested. Which way HfO2's phases move with more Y, Sr, Ba, Mg or Ce, against experiment: 5 of 6 go the right way. This met our marks. The wrong one is Mg's."], "members": [{"member": "Hf0.5Zr0.5O2", "r²SCAN+rVV10": -40.7, "r²SCAN": -56.7, "PBEsol": -58.1, "LDA": -46.8, "HSE06": -66.1}, {"member": "HfO2", "r²SCAN+rVV10": -44.6, "r²SCAN": -61.1, "PBEsol": -61.2, "LDA": -50.7, "HSE06": -69.0}, {"member": "ZrO2", "r²SCAN+rVV10": -36.3, "r²SCAN": -51.7, "PBEsol": -54.5, "LDA": -42.4, "HSE06": -62.7}], "agreement": {"margin": 2.0, "all methods": {"on_each_member's_sign": {"agree": 3, "disagree": 0}, "on_each_pair's_order": {"agree": 3, "disagree": 0}}, "r²SCAN against r²SCAN+rVV10": {"on_each_member's_sign": {"agree": 3, "disagree": 0}, "on_each_pair's_order": {"agree": 3, "disagree": 0}, "mean_difference": -16.0, "mean_absolute_difference_as_percent_of_the_mean_size": 39.4, "mean_absolute_difference_in_changes_between_members_as_percent_of_their_mean_size": 13.3}, "PBEsol against r²SCAN+rVV10": {"on_each_member's_sign": {"agree": 3, "disagree": 0}, "on_each_pair's_order": {"agree": 3, "disagree": 0}, "mean_difference": -17.4, "mean_absolute_difference_as_percent_of_the_mean_size": 42.9, "mean_absolute_difference_in_changes_between_members_as_percent_of_their_mean_size": 19.3}, "LDA against r²SCAN+rVV10": {"on_each_member's_sign": {"agree": 3, "disagree": 0}, "on_each_pair's_order": {"agree": 3, "disagree": 0}, "mean_difference": -6.1, "mean_absolute_difference_as_percent_of_the_mean_size": 15.0, "mean_absolute_difference_in_changes_between_members_as_percent_of_their_mean_size": 0.0}, "HSE06 against r²SCAN+rVV10": {"on_each_member's_sign": {"agree": 3, "disagree": 0}, "on_each_pair's_order": {"agree": 3, "disagree": 0}, "mean_difference": -25.4, "mean_absolute_difference_as_percent_of_the_mean_size": 62.7, "mean_absolute_difference_in_changes_between_members_as_percent_of_their_mean_size": 24.1}}}, {"quantity": "the tetragonal (P4₂/nmc) phase's energy over the polar phase's, in meV per formula unit", "methods_and_checks": ["DFT, from structures that the learned potential PET-MAD proposed. Each semilocal functional has its own relaxations, and any other method is a single point on those of r²SCAN+rVV10. The nearest checks against measurements follow, for r²SCAN+rVV10. The tetragonal phase's energy over the monoclinic's at 0 K, against the heats of that change in hot HfO2 and ZrO2: 28% too high on 2 values (mark 30%); the change is 98% off. This missed our marks. Whether the dopants with which one lab found a high remanent polarisation (Y, La, Sr, Ba, Nd, Sm and Er) favour polar over monoclinic HfO2, at 6.25%, more than those with a low one (Al, Ga, In, Mg, Co and Ni): 42 of 42 pairs go the right way. This met our marks. The order within either group wasn't tested. Which way HfO2's phases move with more Y, Sr, Ba, Mg or Ce, against experiment: 5 of 6 go the right way. This met our marks. The wrong one is Mg's."], "members": [{"member": "Hf0.5Zr0.5O2", "note": "Its own record lists a doubt. Of the Hf and Zr that could have eight bonds in the tetragonal cell, fewer keep them in r²SCAN (50%) than in r²SCAN+rVV10 (83%). So that cell has distorted there, and part of the difference between the functionals is one of structure.", "r²SCAN+rVV10": 51.3, "PBEsol": 48.8, "HSE06": 48.1}, {"member": "HfO2", "note": "Its own record lists a doubt. The cell that is listed as tetragonal is so only on average. It has distorted with the cell's own period, and only 54% of the Hf and Zr that could have eight bonds keep them. An undistorted tetragonal phase would lie higher.", "r²SCAN+rVV10": 67.4, "r²SCAN": 62.7, "PBEsol": 60.7, "LDA": 62.6, "HSE06": 57.6}, {"member": "ZrO2", "note": "Its own record lists a doubt. In r²SCAN, the tetragonal phase distorted past our own limits for counting it as that phase.", "r²SCAN+rVV10": 34.5, "PBEsol": 34.9, "LDA": 26.6, "HSE06": 35.4}]}, {"quantity": "the polar phase's gap, in eV", "methods_and_checks": ["DFT, from structures that the learned potential PET-MAD proposed. Each semilocal functional has its own relaxations, and any other method is a single point on those of r²SCAN+rVV10. The gap counts a defect's level. The nearest checks against measurements follow. The HSE06 gap, against a film of Hf0.5Zr0.5O2: 6% too high on 1 value (mark 10%). This met our marks."], "members": [{"member": "Hf0.5Zr0.5O2", "r²SCAN+rVV10": 4.09, "r²SCAN": 4.1, "PBEsol": 3.59, "LDA": 3.58, "HSE06": 5.21}, {"member": "HfO2", "r²SCAN+rVV10": 4.1, "r²SCAN": 4.11, "PBEsol": 3.61, "LDA": 3.59, "HSE06": 5.23}, {"member": "ZrO2", "r²SCAN+rVV10": 4.05, "r²SCAN": 4.07, "PBEsol": 3.55, "LDA": 3.54, "HSE06": 5.16}], "agreement": {"margin": 0.03, "all methods": {"on_each_member's_sign": {"agree": 3, "disagree": 0}, "on_each_pair's_order": {"agree": 1, "disagree": 0, "too_close_to_tell": 2}}, "r²SCAN against r²SCAN+rVV10": {"on_each_member's_sign": {"agree": 3, "disagree": 0}, "on_each_pair's_order": {"agree": 1, "disagree": 0, "too_close_to_tell": 2}, "mean_difference": 0.0133, "mean_absolute_difference_as_percent_of_the_mean_size": 0.3, "mean_absolute_difference_in_changes_between_members_as_percent_of_their_mean_size": 20.0}, "PBEsol against r²SCAN+rVV10": {"on_each_member's_sign": {"agree": 3, "disagree": 0}, "on_each_pair's_order": {"agree": 2, "disagree": 0, "too_close_to_tell": 1}, "mean_difference": -0.497, "mean_absolute_difference_as_percent_of_the_mean_size": 12.2, "mean_absolute_difference_in_changes_between_members_as_percent_of_their_mean_size": 20.0}, "LDA against r²SCAN+rVV10": {"on_each_member's_sign": {"agree": 3, "disagree": 0}, "on_each_pair's_order": {"agree": 2, "disagree": 0, "too_close_to_tell": 1}, "mean_difference": -0.51, "mean_absolute_difference_as_percent_of_the_mean_size": 12.5, "mean_absolute_difference_in_changes_between_members_as_percent_of_their_mean_size": 0.0}, "HSE06 against r²SCAN+rVV10": {"on_each_member's_sign": {"agree": 3, "disagree": 0}, "on_each_pair's_order": {"agree": 2, "disagree": 0, "too_close_to_tell": 1}, "mean_difference": 1.12, "mean_absolute_difference_as_percent_of_the_mean_size": 27.5, "mean_absolute_difference_in_changes_between_members_as_percent_of_their_mean_size": 40.0}}}, {"quantity": "the barrier to uniform reversal by the tetragonal structure, in meV per formula unit", "methods_and_checks": ["DFT, from structures that the learned potential PET-MAD proposed. Each semilocal functional has its own relaxations, and any other method is a single point on those of r²SCAN+rVV10. A barrier is its top over the starting state, so it leaves out the larger climb from any lower structure on the way. Barriers have no measured values. The nearest checks against measurements follow, for r²SCAN+rVV10. The steepest slope of a uniform reversal's energy against its polarisation, on the route where it's least, against the coercive fields along c of (111) HfO2 films with Ce, Y or Zr: 7.7 times as large on 5 values (mark 50%). This missed our marks. Films switch by nuclei and moving walls."], "members": [{"member": "Hf0.5Zr0.5O2", "r²SCAN+rVV10": 66.6, "r²SCAN": 63.8, "PBEsol": 64.1, "LDA": 64.1, "HSE06": 63.2}, {"member": "HfO2", "r²SCAN+rVV10": 83.6, "r²SCAN": 79.3, "PBEsol": 78.3, "LDA": 81.7, "HSE06": 75.4}, {"member": "ZrO2", "r²SCAN+rVV10": 51.9, "r²SCAN": 48.4, "PBEsol": 51.0, "LDA": 49.6, "HSE06": 50.5}], "agreement": {"margin": 2.0, "all methods": {"on_each_member's_sign": {"agree": 3, "disagree": 0}, "on_each_pair's_order": {"agree": 3, "disagree": 0}}, "r²SCAN against r²SCAN+rVV10": {"on_each_member's_sign": {"agree": 3, "disagree": 0}, "on_each_pair's_order": {"agree": 3, "disagree": 0}, "mean_difference": -3.53, "mean_absolute_difference_as_percent_of_the_mean_size": 5.2, "mean_absolute_difference_in_changes_between_members_as_percent_of_their_mean_size": 4.7}, "PBEsol against r²SCAN+rVV10": {"on_each_member's_sign": {"agree": 3, "disagree": 0}, "on_each_pair's_order": {"agree": 3, "disagree": 0}, "mean_difference": -2.9, "mean_absolute_difference_as_percent_of_the_mean_size": 4.3, "mean_absolute_difference_in_changes_between_members_as_percent_of_their_mean_size": 13.9}, "LDA against r²SCAN+rVV10": {"on_each_member's_sign": {"agree": 3, "disagree": 0}, "on_each_pair's_order": {"agree": 3, "disagree": 0}, "mean_difference": -2.23, "mean_absolute_difference_as_percent_of_the_mean_size": 3.3, "mean_absolute_difference_in_changes_between_members_as_percent_of_their_mean_size": 1.9}, "HSE06 against r²SCAN+rVV10": {"on_each_member's_sign": {"agree": 3, "disagree": 0}, "on_each_pair's_order": {"agree": 3, "disagree": 0}, "mean_difference": -4.33, "mean_absolute_difference_as_percent_of_the_mean_size": 6.4, "mean_absolute_difference_in_changes_between_members_as_percent_of_their_mean_size": 21.5}}}, {"quantity": "the barrier to uniform reversal across the cation planes, in meV per formula unit", "methods_and_checks": ["DFT, from structures that the learned potential PET-MAD proposed. Each semilocal functional has its own relaxations, and any other method is a single point on those of r²SCAN+rVV10. A barrier is its top over the starting state, so it leaves out the larger climb from any lower structure on the way. Barriers have no measured values. The nearest checks against measurements follow, for r²SCAN+rVV10. The steepest slope of a uniform reversal's energy against its polarisation, on the route where it's least, against the coercive fields along c of (111) HfO2 films with Ce, Y or Zr: 7.7 times as large on 5 values (mark 50%). This missed our marks. Films switch by nuclei and moving walls."], "members": [{"member": "Hf0.5Zr0.5O2", "r²SCAN+rVV10": 141.1, "r²SCAN": 152.5, "PBEsol": 142.0, "LDA": 139.5, "HSE06": 170.1}, {"member": "HfO2", "r²SCAN+rVV10": 156.4, "r²SCAN": 167.9, "PBEsol": 156.0, "LDA": 153.9, "HSE06": 183.7}, {"member": "ZrO2", "r²SCAN+rVV10": 127.3, "r²SCAN": 138.5, "PBEsol": 129.7, "LDA": 126.9, "HSE06": 158.0}], "agreement": {"margin": 2.0, "all methods": {"on_each_member's_sign": {"agree": 3, "disagree": 0}, "on_each_pair's_order": {"agree": 3, "disagree": 0}}, "r²SCAN against r²SCAN+rVV10": {"on_each_member's_sign": {"agree": 3, "disagree": 0}, "on_each_pair's_order": {"agree": 3, "disagree": 0}, "mean_difference": 11.4, "mean_absolute_difference_as_percent_of_the_mean_size": 8.0, "mean_absolute_difference_in_changes_between_members_as_percent_of_their_mean_size": 1.0}, "PBEsol against r²SCAN+rVV10": {"on_each_member's_sign": {"agree": 3, "disagree": 0}, "on_each_pair's_order": {"agree": 3, "disagree": 0}, "mean_difference": 0.967, "mean_absolute_difference_as_percent_of_the_mean_size": 0.9, "mean_absolute_difference_in_changes_between_members_as_percent_of_their_mean_size": 9.6}, "LDA against r²SCAN+rVV10": {"on_each_member's_sign": {"agree": 3, "disagree": 0}, "on_each_pair's_order": {"agree": 3, "disagree": 0}, "mean_difference": -1.5, "mean_absolute_difference_as_percent_of_the_mean_size": 1.1, "mean_absolute_difference_in_changes_between_members_as_percent_of_their_mean_size": 7.2}, "HSE06 against r²SCAN+rVV10": {"on_each_member's_sign": {"agree": 3, "disagree": 0}, "on_each_pair's_order": {"agree": 3, "disagree": 0}, "mean_difference": 29.0, "mean_absolute_difference_as_percent_of_the_mean_size": 20.5, "mean_absolute_difference_in_changes_between_members_as_percent_of_their_mean_size": 11.7}}}, {"quantity": "the barrier on the lowest free path found, in meV per formula unit", "methods_and_checks": ["DFT, from structures that the learned potential PET-MAD proposed. Each semilocal functional has its own relaxations, and any other method is a single point on those of r²SCAN+rVV10. A barrier is its top over the starting state, so it leaves out the larger climb from any lower structure on the way. On a free path the rows of atoms needn't reverse in step, so its barrier depends on the cell's size. The main method is r²SCAN+rVV10. The other methods have only the saddle that is highest in the main one. Barriers have no measured values. The nearest checks against measurements follow, for r²SCAN+rVV10. The steepest slope of a uniform reversal's energy against its polarisation, on the route where it's least, against the coercive fields along c of (111) HfO2 films with Ce, Y or Zr: 7.7 times as large on 5 values (mark 50%). This missed our marks. Films switch by nuclei and moving walls."], "members": [{"member": "Hf0.5Zr0.5O2", "note": "Its own record lists a doubt. r²SCAN+rVV10 found no saddle near the free path's top, which was only relaxed across PET-MAD's path, and wasn't relaxed in other functionals. The free path's top lies at 2.16 eV a cell in PET-MAD and 1.28 in r²SCAN+rVV10, where an atom has moved 0.88 Å from the path. So the search is a poor guide here, and it wasn't tested that this saddle still joins the two states.", "r²SCAN+rVV10": 40.1}, {"member": "HfO2", "r²SCAN+rVV10": 54.3, "PBEsol": 53.4, "LDA": 53.6}, {"member": "ZrO2", "note": "Its own record lists a doubt. The free path's top lies at 1.95 eV a cell in PET-MAD and 1.27 in r²SCAN+rVV10, where an atom has moved 0.63 Å from the path. So the search is a poor guide here, and it wasn't tested that this saddle still joins the two states.", "r²SCAN+rVV10": 39.6, "r²SCAN": 41.5, "PBEsol": 38.2, "LDA": 39.1}]}, {"quantity": "the polarisation that reverses by the tetragonal structure, in μC/cm²", "methods_and_checks": ["DFT, from structures that the learned potential PET-MAD proposed. Each semilocal functional has its own relaxations, and any other method is a single point on those of r²SCAN+rVV10. The nearest checks against measurements follow, for r²SCAN+rVV10. The polarisation by the tetragonal route, against spontaneous ones inferred from Y-doped HfO2 films: 12% off on 3 values (mark 20%). This met our marks. That polarisation, against √3 times the remanent one of (111) HfO2 films with Ce, Y or Zr: 2.1 times as large on 5 values (mark 20%); the changes are 46% off; 2 of 2 go the right way. This missed our marks. A remanent value counts only the part of a film that is polar and switches."], "members": [{"member": "Hf0.5Zr0.5O2", "r²SCAN+rVV10": 54.3, "r²SCAN": 52.2, "PBEsol": 55.0, "LDA": 57.5}, {"member": "HfO2", "r²SCAN+rVV10": 54.8, "r²SCAN": 52.5, "PBEsol": 55.1, "LDA": 57.8}, {"member": "ZrO2", "r²SCAN+rVV10": 54.1, "r²SCAN": 51.8, "PBEsol": 54.9, "LDA": 57.3}], "agreement": {"margin": 0.3, "all methods": {"on_each_member's_sign": {"agree": 3, "disagree": 0}, "on_each_pair's_order": {"agree": 0, "disagree": 0, "too_close_to_tell": 3}}, "r²SCAN against r²SCAN+rVV10": {"on_each_member's_sign": {"agree": 3, "disagree": 0}, "on_each_pair's_order": {"agree": 1, "disagree": 0, "too_close_to_tell": 2}, "mean_difference": -2.23, "mean_absolute_difference_as_percent_of_the_mean_size": 4.1, "mean_absolute_difference_in_changes_between_members_as_percent_of_their_mean_size": 28.6}, "PBEsol against r²SCAN+rVV10": {"on_each_member's_sign": {"agree": 3, "disagree": 0}, "on_each_pair's_order": {"agree": 0, "disagree": 0, "too_close_to_tell": 3}, "mean_difference": 0.6, "mean_absolute_difference_as_percent_of_the_mean_size": 1.1, "mean_absolute_difference_in_changes_between_members_as_percent_of_their_mean_size": 71.4}, "LDA against r²SCAN+rVV10": {"on_each_member's_sign": {"agree": 3, "disagree": 0}, "on_each_pair's_order": {"agree": 1, "disagree": 0, "too_close_to_tell": 2}, "mean_difference": 3.13, "mean_absolute_difference_as_percent_of_the_mean_size": 5.8, "mean_absolute_difference_in_changes_between_members_as_percent_of_their_mean_size": 28.6}}}, {"quantity": "the polarisation that reverses across the cation planes, in μC/cm²", "methods_and_checks": ["DFT, from structures that the learned potential PET-MAD proposed. Each semilocal functional has its own relaxations, and any other method is a single point on those of r²SCAN+rVV10. The nearest checks against measurements follow, for r²SCAN+rVV10. The polarisation by the tetragonal route, against spontaneous ones inferred from Y-doped HfO2 films: 12% off on 3 values (mark 20%). This met our marks. That polarisation, against √3 times the remanent one of (111) HfO2 films with Ce, Y or Zr: 2.1 times as large on 5 values (mark 20%); the changes are 46% off; 2 of 2 go the right way. This missed our marks. A remanent value counts only the part of a film that is polar and switches."], "members": [{"member": "Hf0.5Zr0.5O2", "r²SCAN+rVV10": 67.9, "r²SCAN": 69.3, "PBEsol": 67.5, "LDA": 67.0}, {"member": "HfO2", "r²SCAN+rVV10": 68.3, "r²SCAN": 69.9, "PBEsol": 68.1, "LDA": 67.6}, {"member": "ZrO2", "r²SCAN+rVV10": 67.4, "r²SCAN": 68.9, "PBEsol": 67.0, "LDA": 66.6}], "agreement": {"margin": 0.3, "all methods": {"on_each_member's_sign": {"agree": 3, "disagree": 0}, "on_each_pair's_order": {"agree": 3, "disagree": 0}}, "r²SCAN against r²SCAN+rVV10": {"on_each_member's_sign": {"agree": 3, "disagree": 0}, "on_each_pair's_order": {"agree": 3, "disagree": 0}, "mean_difference": 1.5, "mean_absolute_difference_as_percent_of_the_mean_size": 2.2, "mean_absolute_difference_in_changes_between_members_as_percent_of_their_mean_size": 22.2}, "PBEsol against r²SCAN+rVV10": {"on_each_member's_sign": {"agree": 3, "disagree": 0}, "on_each_pair's_order": {"agree": 3, "disagree": 0}, "mean_difference": -0.333, "mean_absolute_difference_as_percent_of_the_mean_size": 0.5, "mean_absolute_difference_in_changes_between_members_as_percent_of_their_mean_size": 22.2}, "LDA against r²SCAN+rVV10": {"on_each_member's_sign": {"agree": 3, "disagree": 0}, "on_each_pair's_order": {"agree": 3, "disagree": 0}, "mean_difference": -0.8, "mean_absolute_difference_as_percent_of_the_mean_size": 1.2, "mean_absolute_difference_in_changes_between_members_as_percent_of_their_mean_size": 22.2}}}]}